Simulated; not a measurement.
{"material": "amorphous Zn₀.₉Sr₀.₁O₁ on GaN", "family": "amorphous insulators on GaN and silicon carbide", "design": {"channel": "GaN", "host": "Zn", "guest": "Sr", "share": 0.1, "nitrogen": 0}, "what": "one periodic stack of amorphous Zn₀.₉Sr₀.₁O₁ and GaN(0001), with two interfaces", "formula": "Ga120Sr7Zn64H18N120O80", "method": "Quenched from the melt with the learned potential PET-MAD, and partly relaxed in r²SCAN with the channel's inner planes held. The barriers use this stack's line-up, HSE06 edges for the channel, and dielectric-dependent PBE0 edges for the vibrating glass. The channel is two mirrored halves, whose backs are capped with hydrogen and face each other across a gap.", "check_against_measurements": {"summary": "Barriers for holes were compared with 18 photoemission values from three groups, mostly of simple oxides on GaN. A change of insulator within one group's values was 0.63 eV off, against 1.03 eV for predicting no change, but among the metal oxides alone it was hardly better than predicting no change. Barriers for electrons failed the same check (1.6 eV off, no better than no change), and oxynitrides, the interface's own dipole and the other properties are unchecked.", "properties": {"barrier for holes": {"bar": "missed, with an error in a change of 0.63 eV, where 0.5 was allowed and predicting no change gives 1.03", "least_change_taken_as_resolved": "0.65 eV"}}, "failed": {"barrier for electrons": "an error in a change of 1.63 eV, against a bar of 0.50 and 1.60 for predicting no change"}}, "known_limit": "Against 12 measured cases on GaN and SiC, ten of this method's conduction edges were within about 0.8 eV, as often high as low. MgO's was about 3 eV too low, and that of an oxide of Al and Ti 1.5 eV too high. So a change in the barrier for electrons between insulators was no better than predicting none.", "caveats": ["By our own rule, a cell is partly crystallised if its cations' strongest Bragg peak is over half a perfect crystal's. Glassy ones have 0.15 to 0.4 of it, and some lie between.", "The hybrid's gaps of these glasses can miss those of real films by about 2 eV either way. Silica's is 9.9 eV against a measured 8.9 (Afanas'ev and Stesmans, 2000), and MgO's barriers on GaN are 2.3 eV for holes and 0.1 for electrons, against a measured 1.2 and 2.8 (Supardan and colleagues, 2019)."], "against_photoemission": "This very pair wasn't compared. In the check's ZnO on GaN, the barrier for holes is 0.71 eV below one group's measured value. This design may miss by another amount.", "quench_ps": 13.8, "partly_crystallised": false, "strongest_bragg_peak_of_the_cations": 0.272, "barriers_ev": {"electrons": -0.457, "holes": 0.521}, "r2scan_gap_at_one_k_point_ev": 1.837, "largest_force_left_ev_angstrom": 0.056, "structure_from_learned_potential": {"lattice_angstrom": [[9.567, 5.524, 0.0], [-9.567, 5.524, 0.0], [0.0, 0.0, 50.973]], "sites_fractional": [["Ga", 0.0014, 0.5021, 0.5506], ["Ga", 0.168, 0.8369, 0.5506], ["Ga", 0.9984, 0.0023, 0.5504], ["Ga", 0.1695, 0.3384, 0.5512], ["Ga", 0.3321, 0.6699, 0.5479], ["Ga", 0.3332, 0.1685, 0.5505], ["Ga", 0.5011, 0.5048, 0.5487], ["Ga", 0.6686, 0.8383, 0.5495], ["Ga", 0.5016, 0.0019, 0.5516], ["Ga", 0.6659, 0.3345, 0.5498], ["Ga", 0.8347, 0.6687, 0.5485], ["Ga", 0.8335, 0.1697, 0.5513], ["N", 0.1649, 0.6699, 0.5372], ["N", 0.3362, 0.0032, 0.5385], ["N", 0.1674, 0.1694, 0.5384], ["N", 0.3337, 0.503, 0.5371], ["N", 0.5011, 0.8376, 0.5376], ["N", 0.4994, 0.3354, 0.5379], ["N", 0.6677, 0.671, 0.537], ["N", 0.834, 0.0042, 0.5375], ["N", 0.6655, 0.1676, 0.5382], ["N", 0.833, 0.4992, 0.5374], ["N", 0.0025, 0.8376, 0.5378], ["N", 0.0015, 0.3351, 0.5385], ["Ga", 0.1657, 0.667, 0.4992], ["Ga", 0.334, 0.0003, 0.4999], ["Ga", 0.1668, 0.1671, 0.4999], ["Ga", 0.3329, 0.4997, 0.4991], ["Ga", 0.5006, 0.8345, 0.4993], ["Ga", 0.4999, 0.3332, 0.4994], ["Ga", 0.6668, 0.6674, 0.499], ["Ga", 0.8337, 0.0009, 0.4995], ["Ga", 0.6666, 0.1664, 0.4998], ["Ga", 0.8335, 0.4995, 0.4993], ["Ga", 0.0009, 0.8344, 0.4995], ["Ga", 0.0002, 0.3334, 0.5], ["N", 0.0, 0.5, 0.4869], ["N", 0.1667, 0.8333, 0.4869], ["N", 0.0, 0.0, 0.4869], ["N", 0.1667, 0.3333, 0.4869], ["N", 0.3333, 0.6667, 0.4869], ["N", 0.3333, 0.1667, 0.4869], ["N", 0.5, 0.5, 0.4869], ["N", 0.6667, 0.8333, 0.4869], ["N", 0.5, 0.0, 0.4869], ["N", 0.6667, 0.3333, 0.4869], ["N", 0.8333, 0.6667, 0.4869], ["N", 0.8333, 0.1667, 0.4869], ["Ga", 0.0, 0.5, 0.4485], ["Ga", 0.1667, 0.8333, 0.4485], ["Ga", 0.0, 0.0, 0.4485], ["Ga", 0.1667, 0.3333, 0.4485], ["Ga", 0.3333, 0.6667, 0.4485], ["Ga", 0.3333, 0.1667, 0.4485], ["Ga", 0.5, 0.5, 0.4485], ["Ga", 0.6667, 0.8333, 0.4485], ["Ga", 0.5, 0.0, 0.4485], ["Ga", 0.6667, 0.3333, 0.4485], ["Ga", 0.8333, 0.6667, 0.4485], ["Ga", 0.8333, 0.1667, 0.4485], ["N", 0.1667, 0.6667, 0.436], ["N", 0.3333, 1.0, 0.436], ["N", 0.1667, 0.1667, 0.436], ["N", 0.3333, 0.5, 0.436], ["N", 0.5, 0.8333, 0.436], ["N", 0.5, 0.3333, 0.436], ["N", 0.6667, 0.6667, 0.436], ["N", 0.8333, 1.0, 0.436], ["N", 0.6667, 0.1667, 0.436], ["N", 0.8333, 0.5, 0.436], ["N", 0.0, 0.8333, 0.436], ["N", 1.0, 0.3333, 0.436], ["Ga", 0.1667, 0.6667, 0.3976], ["Ga", 0.3333, 1.0, 0.3976], ["Ga", 0.1667, 0.1667, 0.3976], ["Ga", 0.3333, 0.5, 0.3976], ["Ga", 0.5, 0.8333, 0.3976], ["Ga", 0.5, 0.3333, 0.3976], ["Ga", 0.6667, 0.6667, 0.3976], ["Ga", 0.8333, 1.0, 0.3976], ["Ga", 0.6667, 0.1667, 0.3976], ["Ga", 0.8333, 0.5, 0.3976], ["Ga", 0.0, 0.8333, 0.3976], ["Ga", 1.0, 0.3333, 0.3976], ["N", 0.0, 0.5, 0.385], ["N", 0.1667, 0.8333, 0.385], ["N", 0.0, 0.0, 0.385], ["N", 0.1667, 0.3333, 0.385], ["N", 0.3333, 0.6667, 0.385], ["N", 0.3333, 0.1667, 0.385], ["N", 0.5, 0.5, 0.385], ["N", 0.6667, 0.8333, 0.385], ["N", 0.5, 0.0, 0.385], ["N", 0.6667, 0.3333, 0.385], ["N", 0.8333, 0.6667, 0.385], ["N", 0.8333, 0.1667, 0.385], ["Ga", 0.0, 0.5, 0.3466], ["Ga", 0.1667, 0.8333, 0.3466], ["Ga", 0.0, 0.0, 0.3466], ["Ga", 0.1667, 0.3333, 0.3466], ["Ga", 0.3333, 0.6667, 0.3466], ["Ga", 0.3333, 0.1667, 0.3466], ["Ga", 0.5, 0.5, 0.3466], ["Ga", 0.6667, 0.8333, 0.3466], ["Ga", 0.5, 0.0, 0.3466], ["Ga", 0.6667, 0.3333, 0.3466], ["Ga", 0.8333, 0.6667, 0.3466], ["Ga", 0.8333, 0.1667, 0.3466], ["N", 0.1667, 0.6667, 0.3341], ["N", 0.3333, 1.0, 0.3341], ["N", 0.1667, 0.1667, 0.3341], ["N", 0.3333, 0.5, 0.3341], ["N", 0.5, 0.8333, 0.3341], ["N", 0.5, 0.3333, 0.3341], ["N", 0.6667, 0.6667, 0.3341], ["N", 0.8333, 1.0, 0.3341], ["N", 0.6667, 0.1667, 0.3341], ["N", 0.8333, 0.5, 0.3341], ["N", 0.0, 0.8333, 0.3341], ["N", 1.0, 0.3333, 0.3341], ["H", 0.3333, 1.0, 0.3141], ["H", 0.1667, 0.1667, 0.3141], ["H", 0.3333, 0.5, 0.3141], ["H", 0.5, 0.8333, 0.3141], ["H", 0.6667, 0.6667, 0.3141], ["H", 0.6667, 0.1667, 0.3141], ["H", 0.8333, 0.5, 0.3141], ["H", 0.0, 0.8333, 0.3141], ["H", 1.0, 0.3333, 0.3141], ["Ga", 0.0003, 0.5005, 0.9986], ["Ga", 0.1701, 0.8361, 0.9981], ["Ga", 0.9935, 0.9981, 0.0], ["Ga", 0.1654, 0.3338, 0.0073], ["Ga", 0.3331, 0.6685, 0.9994], ["Ga", 0.3299, 0.166, 0.9989], ["Ga", 0.4993, 0.5003, 0.9986], ["Ga", 0.6643, 0.8329, 0.9995], ["Ga", 0.5002, 0.9972, 0.0012], ["Ga", 0.6634, 0.3271, 0.9982], ["Ga", 0.8348, 0.6677, 0.9994], ["Ga", 0.8321, 0.167, 0.0015], ["N", 0.1657, 0.6676, 0.0119], ["N", 0.3316, 0.0011, 0.0124], ["N", 0.1629, 0.1647, 0.0126], ["N", 0.3341, 0.5006, 0.0125], ["N", 0.4982, 0.83, 0.0134], ["N", 0.4979, 0.3328, 0.0116], ["N", 0.6666, 0.6661, 0.0121], ["N", 0.83, 0.9982, 0.0133], ["N", 0.6662, 0.1675, 0.0132], ["N", 0.8315, 0.4969, 0.0111], ["N", 0.0015, 0.8344, 0.0118], ["N", 0.0002, 0.3364, 0.0138], ["Ga", 0.1666, 0.6672, 0.0502], ["Ga", 0.3326, 0.9996, 0.0505], ["Ga", 0.1665, 0.1643, 0.0516], ["Ga", 0.336, 0.5025, 0.0515], ["Ga", 0.5003, 0.8331, 0.0511], ["Ga", 0.5002, 0.3334, 0.0501], ["Ga", 0.6671, 0.667, 0.0504], ["Ga", 0.8325, 0.9991, 0.0511], ["Ga", 0.6662, 0.1673, 0.0511], ["Ga", 0.8327, 0.4993, 0.05], ["Ga", 0.0005, 0.8329, 0.0504], ["Ga", 0.9984, 0.3341, 0.052], ["N", 0.0, 0.5, 0.0635], ["N", 0.1667, 0.8333, 0.0635], ["N", 0.0, 0.0, 0.0635], ["N", 0.1667, 0.3333, 0.0635], ["N", 0.3333, 0.6667, 0.0635], ["N", 0.3333, 0.1667, 0.0635], ["N", 0.5, 0.5, 0.0635], ["N", 0.6667, 0.8333, 0.0635], ["N", 0.5, 0.0, 0.0635], ["N", 0.6667, 0.3333, 0.0635], ["N", 0.8333, 0.6667, 0.0635], ["N", 0.8333, 0.1667, 0.0635], ["Ga", 0.0, 0.5, 0.1019], ["Ga", 0.1667, 0.8333, 0.1019], ["Ga", 0.0, 0.0, 0.1019], ["Ga", 0.1667, 0.3333, 0.1019], ["Ga", 0.3333, 0.6667, 0.1019], ["Ga", 0.3333, 0.1667, 0.1019], ["Ga", 0.5, 0.5, 0.1019], ["Ga", 0.6667, 0.8333, 0.1019], ["Ga", 0.5, 0.0, 0.1019], ["Ga", 0.6667, 0.3333, 0.1019], ["Ga", 0.8333, 0.6667, 0.1019], ["Ga", 0.8333, 0.1667, 0.1019], ["N", 0.1667, 0.6667, 0.1145], ["N", 0.3333, 1.0, 0.1145], ["N", 0.1667, 0.1667, 0.1145], ["N", 0.3333, 0.5, 0.1145], ["N", 0.5, 0.8333, 0.1145], ["N", 0.5, 0.3333, 0.1145], ["N", 0.6667, 0.6667, 0.1145], ["N", 0.8333, 1.0, 0.1145], ["N", 0.6667, 0.1667, 0.1145], ["N", 0.8333, 0.5, 0.1145], ["N", 0.0, 0.8333, 0.1145], ["N", 1.0, 0.3333, 0.1145], ["Ga", 0.1667, 0.6667, 0.1529], ["Ga", 0.3333, 1.0, 0.1529], ["Ga", 0.1667, 0.1667, 0.1529], ["Ga", 0.3333, 0.5, 0.1529], ["Ga", 0.5, 0.8333, 0.1529], ["Ga", 0.5, 0.3333, 0.1529], ["Ga", 0.6667, 0.6667, 0.1529], ["Ga", 0.8333, 1.0, 0.1529], ["Ga", 0.6667, 0.1667, 0.1529], ["Ga", 0.8333, 0.5, 0.1529], ["Ga", 0.0, 0.8333, 0.1529], ["Ga", 1.0, 0.3333, 0.1529], ["N", 0.0, 0.5, 0.1654], ["N", 0.1667, 0.8333, 0.1654], ["N", 0.0, 0.0, 0.1654], ["N", 0.1667, 0.3333, 0.1654], ["N", 0.3333, 0.6667, 0.1654], ["N", 0.3333, 0.1667, 0.1654], ["N", 0.5, 0.5, 0.1654], ["N", 0.6667, 0.8333, 0.1654], ["N", 0.5, 0.0, 0.1654], ["N", 0.6667, 0.3333, 0.1654], ["N", 0.8333, 0.6667, 0.1654], ["N", 0.8333, 0.1667, 0.1654], ["Ga", 0.0, 0.5, 0.2038], ["Ga", 0.1667, 0.8333, 0.2038], ["Ga", 0.0, 0.0, 0.2038], ["Ga", 0.1667, 0.3333, 0.2038], ["Ga", 0.3333, 0.6667, 0.2038], ["Ga", 0.3333, 0.1667, 0.2038], ["Ga", 0.5, 0.5, 0.2038], ["Ga", 0.6667, 0.8333, 0.2038], ["Ga", 0.5, 0.0, 0.2038], ["Ga", 0.6667, 0.3333, 0.2038], ["Ga", 0.8333, 0.6667, 0.2038], ["Ga", 0.8333, 0.1667, 0.2038], ["N", 0.1667, 0.6667, 0.2164], ["N", 0.3333, 1.0, 0.2164], ["N", 0.1667, 0.1667, 0.2164], ["N", 0.3333, 0.5, 0.2164], ["N", 0.5, 0.8333, 0.2164], ["N", 0.5, 0.3333, 0.2164], ["N", 0.6667, 0.6667, 0.2164], ["N", 0.8333, 1.0, 0.2164], ["N", 0.6667, 0.1667, 0.2164], ["N", 0.8333, 0.5, 0.2164], ["N", 0.0, 0.8333, 0.2164], ["N", 1.0, 0.3333, 0.2164], ["H", 0.3333, 1.0, 0.2364], ["H", 0.1667, 0.1667, 0.2364], ["H", 0.3333, 0.5, 0.2364], ["H", 0.5, 0.8333, 0.2364], ["H", 0.6667, 0.6667, 0.2364], ["H", 0.6667, 0.1667, 0.2364], ["H", 0.8333, 0.5, 0.2364], ["H", 0.0, 0.8333, 0.2364], ["H", 1.0, 0.3333, 0.2364], ["Zn", 0.2951, 0.884, 0.7943], ["Zn", 0.333, 0.672, 0.8934], ["O", 0.1785, 0.3422, 0.7204], ["O", 0.7823, 0.7782, 0.7234], ["O", 0.9312, 0.4656, 0.7811], ["O", 0.448, 0.663, 0.6289], ["O", 0.0964, 0.8771, 0.7299], ["Zn", 0.1536, 0.1299, 0.9427], ["O", 0.2843, 0.8192, 0.6916], ["O", 0.7197, 0.4766, 0.6856], ["Zn", 0.6538, 0.824, 0.6497], ["Zn", 0.1765, 0.6616, 0.949], ["Zn", 0.9881, 0.8748, 0.886], ["Zn", 0.6013, 0.9989, 0.7848], ["Zn", 0.4957, 0.82, 0.602], ["O", 0.8932, 0.7716, 0.7871], ["Zn", 0.5288, 0.3051, 0.7054], ["Zn", 0.7601, 0.8298, 0.7957], ["Zn", 0.4601, 0.5171, 0.6574], ["O", 0.5033, 0.7675, 0.9132], ["O", 0.9959, 0.834, 0.6685], ["O", 0.861, 0.1828, 0.9668], ["O", 0.2733, 0.7022, 0.7863], ["Zn", 0.0847, 0.7668, 0.8487], ["Zn", 0.891, 0.2112, 0.8147], ["Zn", 0.1012, 0.5541, 0.8015], ["Zn", 0.1355, 0.4567, 0.6954], ["Zn", 0.6686, 0.501, 0.9547], ["O", 0.1452, 0.1089, 0.6362], ["O", 0.6596, 0.3322, 0.587], ["O", 0.1595, 0.8222, 0.9615], ["Zn", 0.1867, 0.201, 0.6988], ["O", 0.7595, 0.2704, 0.8257], ["Zn", 0.5262, 0.4716, 0.7698], ["O", 0.3128, 0.1615, 0.9629], ["Zn", 0.8321, 0.5003, 0.599], ["Zn", 0.2487, 0.9072, 0.9209], ["O", 0.2, 0.9767, 0.7894], ["Zn", 0.3753, 0.4935, 0.7164], ["O", 0.6688, 0.4637, 0.7896], ["Zn", 0.34, 0.006, 0.6046], ["Zn", 0.6146, 0.7619, 0.7072], ["O", 0.9932, 0.0735, 0.6947], ["Zn", 0.9671, 0.8883, 0.7069], ["O", 0.6549, 0.0132, 0.863], ["O", 0.6785, 0.7475, 0.8299], ["Zn", 0.3417, 0.519, 0.6021], ["Zn", 0.7094, 0.5795, 0.7198], ["O", 0.6417, 0.3219, 0.9615], ["Zn", 0.9335, 0.4189, 0.8463], ["Zn", 0.5045, 0.0561, 0.6635], ["O", 0.1816, 0.8451, 0.5871], ["Zn", 0.6721, 0.1462, 0.731], ["Zn", 0.4642, 0.8727, 0.7052], ["Zn", 0.5452, 0.9405, 0.9358], ["O", 0.5052, 0.5107, 0.5855], ["Zn", 0.1864, 0.8581, 0.6643], ["Zn", 0.6729, 0.8988, 0.8934], ["O", 0.5018, 0.9962, 0.5895], ["Zn", 0.3305, 0.1901, 0.6506], ["O", 0.8445, 0.5404, 0.6362], ["O", 0.6238, 0.8475, 0.7735], ["O", 0.8246, 0.5167, 0.736], ["O", 0.8282, 0.6622, 0.5841], ["Sr", 0.6524, 0.1918, 0.8937], ["Zn", 0.6738, 0.1741, 0.6055], ["O", 0.9617, 0.0386, 0.7558], ["O", 0.4921, 0.3766, 0.6385], ["Zn", 0.8209, 0.0121, 0.9498], ["O", 0.6567, 0.2024, 0.6421], ["O", 0.3603, 0.2549, 0.6861], ["O", 0.3356, 0.6617, 0.9636], ["O", 0.5142, 0.4435, 0.7304], ["O", 0.6603, 0.8432, 0.9635], ["O", 0.3362, 0.1689, 0.5877], ["Zn", 0.8511, 0.5976, 0.7709], ["O", 0.0085, 0.6045, 0.8298], ["Zn", 0.3112, 0.1429, 0.8614], ["O", 0.8546, 0.933, 0.8784], ["O", 0.9177, 0.3835, 0.8835], ["O", 0.4958, 0.1916, 0.8596], ["Zn", 0.8767, 0.4618, 0.7017], ["O", 0.1759, 0.6968, 0.6398], ["Zn", 0.0041, 0.5354, 0.6491], ["O", 0.6523, 0.1643, 0.7674], ["O", 0.8171, 0.1613, 0.5871], ["O", 0.434, 0.689, 0.7257], ["Zn", 0.9549, 0.4332, 0.7464], ["O", 0.0799, 0.5582, 0.7192], ["O", 0.102, 0.2566, 0.9284], ["O", 0.1851, 0.6978, 0.9099], ["O", 0.8576, 0.0298, 0.8136], ["O", 0.929, 0.68, 0.8766], ["O", 0.0965, 0.9476, 0.9183], ["Zn", 0.5017, 0.6749, 0.9479], ["O", 0.3077, 0.5861, 0.8608], ["Zn", 0.8336, 0.0141, 0.604], ["Zn", 0.6691, 0.3771, 0.6512], ["O", 0.6599, 0.9646, 0.7176], ["Zn", 0.4141, 0.6787, 0.7634], ["Zn", 0.6694, 0.6713, 0.6002], ["Zn", 0.9835, 0.0161, 0.6579], ["Sr", 0.088, 0.0543, 0.8184], ["Zn", 0.5687, 0.0965, 0.8387], ["O", 0.5088, 0.5167, 0.9622], ["Zn", 0.0038, 0.5765, 0.8935], ["Zn", 0.9914, 0.8295, 0.9488], ["O", 0.3364, 0.0144, 0.6432], ["Zn", 0.1579, 0.1761, 0.6017], ["O", 0.8379, 0.6643, 0.9626], ["O", 0.6212, 0.6686, 0.6763], ["O", 0.1461, 0.9503, 0.8565], ["Zn", 0.0007, 0.1934, 0.7349], ["O", 0.5777, 0.1615, 0.6991], ["Zn", 0.147, 0.7492, 0.72], ["Zn", 0.7684, 0.9244, 0.7457], ["O", 0.5277, 0.8873, 0.6653], ["O", 0.0661, 0.379, 0.8246], ["Zn", 0.0205, 0.3301, 0.9501], ["Sr", 0.9954, 0.8312, 0.6157], ["Zn", 0.4973, 0.3436, 0.6011], ["Zn", 0.7551, 0.9305, 0.8457], ["O", 0.0037, 0.5169, 0.5865], ["Zn", 0.2157, 0.4015, 0.8499], ["O", 0.4271, 0.5463, 0.7851], ["O", 0.4984, 0.0037, 0.9663], ["O", 0.6676, 0.8415, 0.5861], ["O", 0.1914, 0.2246, 0.856], ["O", 0.8247, 0.0162, 0.6419], ["Sr", 0.8, 0.1466, 0.6782], ["O", 0.7419, 0.0518, 0.9186], ["O", 0.9649, 0.4001, 0.6743], ["Sr", 0.9769, 0.1831, 0.8894], ["O", 0.982, 0.9924, 0.9636], ["Sr", 0.7619, 0.5871, 0.8321], ["O", 0.4412, 0.0375, 0.9175], ["Zn", 0.7248, 0.3234, 0.79], ["Zn", 0.169, 0.6711, 0.6012], ["Zn", 0.3439, 0.7041, 0.6593], ["O", 0.3147, 0.5296, 0.6774], ["Zn", 0.0502, 0.9162, 0.764], ["O", 0.9932, 0.0102, 0.5866], ["Sr", 0.4436, 0.7031, 0.8218], ["Zn", 0.7924, 0.6611, 0.6626], ["O", 0.0235, 0.4904, 0.9628], ["O", 0.8775, 0.2645, 0.7249], ["Zn", 0.4701, 0.1466, 0.9505], ["O", 0.4732, 0.9492, 0.8132], ["O", 0.1961, 0.3497, 0.5873], ["O", 0.7607, 0.7493, 0.6318], ["O", 0.3276, 0.6726, 0.5841]]}, "structure_after_r2scan": {"lattice_angstrom": [[9.567, 5.524, 0.0], [-9.567, 5.524, 0.0], [0.0, 0.0, 50.973]], "sites_fractional": [["Ga", 0.0015, 0.4995, 0.5507], ["Ga", 0.1681, 0.8337, 0.5508], ["Ga", 0.9984, 0.9994, 0.5506], ["Ga", 0.1692, 0.3349, 0.5515], ["Ga", 0.3321, 0.6669, 0.5481], ["Ga", 0.3332, 0.1652, 0.5508], ["Ga", 0.5012, 0.5015, 0.549], ["Ga", 0.6688, 0.8354, 0.5498], ["Ga", 0.5017, 0.9985, 0.5517], ["Ga", 0.6658, 0.3313, 0.55], ["Ga", 0.835, 0.6658, 0.5487], ["Ga", 0.8337, 0.1667, 0.5517], ["N", 0.1653, 0.6673, 0.5373], ["N", 0.3363, 0.0003, 0.5386], ["N", 0.1676, 0.1667, 0.5385], ["N", 0.3337, 0.5, 0.5373], ["N", 0.5014, 0.8346, 0.5378], ["N", 0.4994, 0.3324, 0.538], ["N", 0.6678, 0.6683, 0.5372], ["N", 0.834, 0.0015, 0.5377], ["N", 0.6659, 0.1648, 0.5384], ["N", 0.8329, 0.4964, 0.5375], ["N", 0.0027, 0.835, 0.5379], ["N", 0.0016, 0.3324, 0.5387], ["Ga", 0.1658, 0.6668, 0.4993], ["Ga", 0.334, 0.0, 0.5], ["Ga", 0.1668, 0.1669, 0.5], ["Ga", 0.3328, 0.4994, 0.4992], ["Ga", 0.5006, 0.8343, 0.4994], ["Ga", 0.4999, 0.3329, 0.4995], ["Ga", 0.6669, 0.6673, 0.4992], ["Ga", 0.8337, 0.0006, 0.4996], ["Ga", 0.6666, 0.1661, 0.4999], ["Ga", 0.8334, 0.4992, 0.4994], ["Ga", 0.0009, 0.8342, 0.4996], ["Ga", 0.0002, 0.333, 0.5001], ["N", 0.0, 0.5, 0.4869], ["N", 0.1667, 0.8333, 0.4869], ["N", 0.0, 0.0, 0.4869], ["N", 0.1667, 0.3333, 0.4869], ["N", 0.3333, 0.6667, 0.4869], ["N", 0.3333, 0.1667, 0.4869], ["N", 0.5, 0.5, 0.4869], ["N", 0.6667, 0.8333, 0.4869], ["N", 0.5, 0.0, 0.4869], ["N", 0.6667, 0.3333, 0.4869], ["N", 0.8333, 0.6667, 0.4869], ["N", 0.8333, 0.1667, 0.4869], ["Ga", 0.0, 0.5, 0.4485], ["Ga", 0.1667, 0.8333, 0.4485], ["Ga", 0.0, 0.0, 0.4485], ["Ga", 0.1667, 0.3333, 0.4485], ["Ga", 0.3333, 0.6667, 0.4485], ["Ga", 0.3333, 0.1667, 0.4485], ["Ga", 0.5, 0.5, 0.4485], ["Ga", 0.6667, 0.8333, 0.4485], ["Ga", 0.5, 0.0, 0.4485], ["Ga", 0.6667, 0.3333, 0.4485], ["Ga", 0.8333, 0.6667, 0.4485], ["Ga", 0.8333, 0.1667, 0.4485], ["N", 0.1667, 0.6667, 0.436], ["N", 0.3333, 1.0, 0.436], ["N", 0.1667, 0.1667, 0.436], ["N", 0.3333, 0.5, 0.436], ["N", 0.5, 0.8333, 0.436], ["N", 0.5, 0.3333, 0.436], ["N", 0.6667, 0.6667, 0.436], ["N", 0.8333, 1.0, 0.436], ["N", 0.6667, 0.1667, 0.436], ["N", 0.8333, 0.5, 0.436], ["N", 0.0, 0.8333, 0.436], ["N", 1.0, 0.3333, 0.436], ["Ga", 0.1667, 0.6667, 0.3976], ["Ga", 0.3333, 1.0, 0.3976], ["Ga", 0.1667, 0.1667, 0.3976], ["Ga", 0.3333, 0.5, 0.3976], ["Ga", 0.5, 0.8333, 0.3976], ["Ga", 0.5, 0.3333, 0.3976], ["Ga", 0.6667, 0.6667, 0.3976], ["Ga", 0.8333, 1.0, 0.3976], ["Ga", 0.6667, 0.1667, 0.3976], ["Ga", 0.8333, 0.5, 0.3976], ["Ga", 0.0, 0.8333, 0.3976], ["Ga", 1.0, 0.3333, 0.3976], ["N", 0.0, 0.5, 0.385], ["N", 0.1667, 0.8333, 0.385], ["N", 0.0, 0.0, 0.385], ["N", 0.1667, 0.3333, 0.385], ["N", 0.3333, 0.6667, 0.385], ["N", 0.3333, 0.1667, 0.385], ["N", 0.5, 0.5, 0.385], ["N", 0.6667, 0.8333, 0.385], ["N", 0.5, 0.0, 0.385], ["N", 0.6667, 0.3333, 0.385], ["N", 0.8333, 0.6667, 0.385], ["N", 0.8333, 0.1667, 0.385], ["Ga", 0.0, 0.5, 0.3466], ["Ga", 0.1667, 0.8333, 0.3466], ["Ga", 0.0, 0.0, 0.3466], ["Ga", 0.1667, 0.3333, 0.3466], ["Ga", 0.3333, 0.6667, 0.3466], ["Ga", 0.3333, 0.1667, 0.3466], ["Ga", 0.5, 0.5, 0.3466], ["Ga", 0.6667, 0.8333, 0.3466], ["Ga", 0.5, 0.0, 0.3466], ["Ga", 0.6667, 0.3333, 0.3466], ["Ga", 0.8333, 0.6667, 0.3466], ["Ga", 0.8333, 0.1667, 0.3466], ["N", 0.1667, 0.6667, 0.3341], ["N", 0.3333, 1.0, 0.3341], ["N", 0.1667, 0.1667, 0.3341], ["N", 0.3333, 0.5, 0.3341], ["N", 0.5, 0.8333, 0.3341], ["N", 0.5, 0.3333, 0.3341], ["N", 0.6667, 0.6667, 0.3341], ["N", 0.8333, 1.0, 0.3341], ["N", 0.6667, 0.1667, 0.3341], ["N", 0.8333, 0.5, 0.3341], ["N", 0.0, 0.8333, 0.3341], ["N", 1.0, 0.3333, 0.3341], ["H", 0.3333, 1.0, 0.3141], ["H", 0.1667, 0.1667, 0.3141], ["H", 0.3333, 0.5, 0.3141], ["H", 0.5, 0.8333, 0.3141], ["H", 0.6667, 0.6667, 0.3141], ["H", 0.6667, 0.1667, 0.3141], ["H", 0.8333, 0.5, 0.3141], ["H", 0.0, 0.8333, 0.3141], ["H", 1.0, 0.3333, 0.3141], ["Ga", 0.0011, 0.4997, 0.9987], ["Ga", 0.171, 0.8353, 0.9983], ["Ga", 0.9948, 0.9977, 1.0], ["Ga", 0.1661, 0.334, 0.0069], ["Ga", 0.3341, 0.6679, 0.9996], ["Ga", 0.3311, 0.1657, 0.9989], ["Ga", 0.5004, 0.5, 0.9988], ["Ga", 0.6654, 0.8333, 0.9997], ["Ga", 0.5006, 0.9966, 0.0012], ["Ga", 0.6642, 0.3272, 0.9984], ["Ga", 0.8357, 0.6679, 0.9993], ["Ga", 0.833, 0.1668, 0.0015], ["N", 0.1665, 0.667, 0.012], ["N", 0.3325, 0.0008, 0.0125], ["N", 0.164, 0.1648, 0.0124], ["N", 0.3353, 0.5003, 0.0126], ["N", 0.4992, 0.83, 0.0134], ["N", 0.4987, 0.3326, 0.0117], ["N", 0.6678, 0.6664, 0.0122], ["N", 0.8315, 0.9983, 0.0133], ["N", 0.6669, 0.1671, 0.0132], ["N", 0.8325, 0.4971, 0.0112], ["N", 0.0026, 0.834, 0.0119], ["N", 0.0008, 0.3363, 0.0139], ["Ga", 0.1666, 0.6671, 0.0502], ["Ga", 0.3327, 0.9996, 0.0505], ["Ga", 0.1665, 0.1645, 0.0514], ["Ga", 0.336, 0.5023, 0.0514], ["Ga", 0.5003, 0.8332, 0.0511], ["Ga", 0.5002, 0.3333, 0.0501], ["Ga", 0.6673, 0.6671, 0.0504], ["Ga", 0.8326, 0.9991, 0.051], ["Ga", 0.6663, 0.1672, 0.051], ["Ga", 0.8328, 0.4993, 0.05], ["Ga", 0.0006, 0.8328, 0.0503], ["Ga", 0.9986, 0.3342, 0.0519], ["N", 0.0, 0.5, 0.0635], ["N", 0.1667, 0.8333, 0.0635], ["N", 0.0, 0.0, 0.0635], ["N", 0.1667, 0.3333, 0.0635], ["N", 0.3333, 0.6667, 0.0635], ["N", 0.3333, 0.1667, 0.0635], ["N", 0.5, 0.5, 0.0635], ["N", 0.6667, 0.8333, 0.0635], ["N", 0.5, 0.0, 0.0635], ["N", 0.6667, 0.3333, 0.0635], ["N", 0.8333, 0.6667, 0.0635], ["N", 0.8333, 0.1667, 0.0635], ["Ga", 0.0, 0.5, 0.1019], ["Ga", 0.1667, 0.8333, 0.1019], ["Ga", 0.0, 0.0, 0.1019], ["Ga", 0.1667, 0.3333, 0.1019], ["Ga", 0.3333, 0.6667, 0.1019], ["Ga", 0.3333, 0.1667, 0.1019], ["Ga", 0.5, 0.5, 0.1019], ["Ga", 0.6667, 0.8333, 0.1019], ["Ga", 0.5, 0.0, 0.1019], ["Ga", 0.6667, 0.3333, 0.1019], ["Ga", 0.8333, 0.6667, 0.1019], ["Ga", 0.8333, 0.1667, 0.1019], ["N", 0.1667, 0.6667, 0.1145], ["N", 0.3333, 1.0, 0.1145], ["N", 0.1667, 0.1667, 0.1145], ["N", 0.3333, 0.5, 0.1145], ["N", 0.5, 0.8333, 0.1145], ["N", 0.5, 0.3333, 0.1145], ["N", 0.6667, 0.6667, 0.1145], ["N", 0.8333, 1.0, 0.1145], ["N", 0.6667, 0.1667, 0.1145], ["N", 0.8333, 0.5, 0.1145], ["N", 0.0, 0.8333, 0.1145], ["N", 1.0, 0.3333, 0.1145], ["Ga", 0.1667, 0.6667, 0.1529], ["Ga", 0.3333, 1.0, 0.1529], ["Ga", 0.1667, 0.1667, 0.1529], ["Ga", 0.3333, 0.5, 0.1529], ["Ga", 0.5, 0.8333, 0.1529], ["Ga", 0.5, 0.3333, 0.1529], ["Ga", 0.6667, 0.6667, 0.1529], ["Ga", 0.8333, 1.0, 0.1529], ["Ga", 0.6667, 0.1667, 0.1529], ["Ga", 0.8333, 0.5, 0.1529], ["Ga", 0.0, 0.8333, 0.1529], ["Ga", 1.0, 0.3333, 0.1529], ["N", 0.0, 0.5, 0.1654], ["N", 0.1667, 0.8333, 0.1654], ["N", 0.0, 0.0, 0.1654], ["N", 0.1667, 0.3333, 0.1654], ["N", 0.3333, 0.6667, 0.1654], ["N", 0.3333, 0.1667, 0.1654], ["N", 0.5, 0.5, 0.1654], ["N", 0.6667, 0.8333, 0.1654], ["N", 0.5, 0.0, 0.1654], ["N", 0.6667, 0.3333, 0.1654], ["N", 0.8333, 0.6667, 0.1654], ["N", 0.8333, 0.1667, 0.1654], ["Ga", 0.0, 0.5, 0.2038], ["Ga", 0.1667, 0.8333, 0.2038], ["Ga", 0.0, 0.0, 0.2038], ["Ga", 0.1667, 0.3333, 0.2038], ["Ga", 0.3333, 0.6667, 0.2038], ["Ga", 0.3333, 0.1667, 0.2038], ["Ga", 0.5, 0.5, 0.2038], ["Ga", 0.6667, 0.8333, 0.2038], ["Ga", 0.5, 0.0, 0.2038], ["Ga", 0.6667, 0.3333, 0.2038], ["Ga", 0.8333, 0.6667, 0.2038], ["Ga", 0.8333, 0.1667, 0.2038], ["N", 0.1667, 0.6667, 0.2164], ["N", 0.3333, 1.0, 0.2164], ["N", 0.1667, 0.1667, 0.2164], ["N", 0.3333, 0.5, 0.2164], ["N", 0.5, 0.8333, 0.2164], ["N", 0.5, 0.3333, 0.2164], ["N", 0.6667, 0.6667, 0.2164], ["N", 0.8333, 1.0, 0.2164], ["N", 0.6667, 0.1667, 0.2164], ["N", 0.8333, 0.5, 0.2164], ["N", 0.0, 0.8333, 0.2164], ["N", 1.0, 0.3333, 0.2164], ["H", 0.3333, 1.0, 0.2364], ["H", 0.1667, 0.1667, 0.2364], ["H", 0.3333, 0.5, 0.2364], ["H", 0.5, 0.8333, 0.2364], ["H", 0.6667, 0.6667, 0.2364], ["H", 0.6667, 0.1667, 0.2364], ["H", 0.8333, 0.5, 0.2364], ["H", 0.0, 0.8333, 0.2364], ["H", 1.0, 0.3333, 0.2364], ["Zn", 0.2972, 0.8659, 0.795], ["Zn", 0.339, 0.6717, 0.8936], ["O", 0.1802, 0.3208, 0.7206], ["O", 0.7825, 0.7553, 0.7243], ["O", 0.9368, 0.4477, 0.7813], ["O", 0.4466, 0.6514, 0.6291], ["O", 0.0953, 0.8526, 0.7311], ["Zn", 0.1561, 0.1259, 0.9423], ["O", 0.2861, 0.8011, 0.6919], ["O", 0.723, 0.4647, 0.6856], ["Zn", 0.6578, 0.8139, 0.6503], ["Zn", 0.1791, 0.6598, 0.9489], ["Zn", 0.9977, 0.8711, 0.8851], ["Zn", 0.6011, 0.9792, 0.785], ["Zn", 0.4955, 0.8118, 0.6025], ["O", 0.8922, 0.7442, 0.7873], ["Zn", 0.5286, 0.2823, 0.7066], ["Zn", 0.7776, 0.8253, 0.7967], ["Zn", 0.4632, 0.5084, 0.657], ["O", 0.508, 0.7665, 0.9137], ["O", 0.9983, 0.8195, 0.6689], ["O", 0.8653, 0.181, 0.967], ["O", 0.2813, 0.6868, 0.7866], ["Zn", 0.0965, 0.7652, 0.8473], ["Zn", 0.8955, 0.1949, 0.816], ["Zn", 0.1088, 0.5377, 0.8013], ["Zn", 0.1337, 0.4332, 0.6955], ["Zn", 0.6708, 0.5001, 0.9546], ["O", 0.145, 0.0973, 0.6364], ["O", 0.6589, 0.3254, 0.5872], ["O", 0.1615, 0.8199, 0.9617], ["Zn", 0.1924, 0.18, 0.7001], ["O", 0.7685, 0.2574, 0.8262], ["Zn", 0.5276, 0.4505, 0.7705], ["O", 0.3157, 0.1607, 0.9629], ["Zn", 0.8315, 0.4942, 0.5992], ["Zn", 0.2554, 0.906, 0.921], ["O", 0.2026, 0.9602, 0.7902], ["Zn", 0.3744, 0.475, 0.7171], ["O", 0.6702, 0.4426, 0.7899], ["Zn", 0.3408, 0.9983, 0.6046], ["Zn", 0.6159, 0.7417, 0.7081], ["O", 0.9956, 0.0536, 0.6964], ["Zn", 0.9682, 0.8661, 0.7078], ["O", 0.6681, 0.0065, 0.8629], ["O", 0.689, 0.7376, 0.8305], ["Zn", 0.3408, 0.5117, 0.6022], ["Zn", 0.7083, 0.5569, 0.7204], ["O", 0.6436, 0.3213, 0.9617], ["Zn", 0.9444, 0.4111, 0.8462], ["Zn", 0.5035, 0.0408, 0.6639], ["O", 0.181, 0.8382, 0.5873], ["Zn", 0.6758, 0.1278, 0.7316], ["Zn", 0.4669, 0.8553, 0.7054], ["Zn", 0.5523, 0.9428, 0.9362], ["O", 0.5048, 0.5036, 0.5857], ["Zn", 0.1879, 0.8416, 0.6646], ["Zn", 0.6784, 0.8949, 0.894], ["O", 0.5021, 0.9888, 0.5895], ["Zn", 0.3306, 0.1737, 0.6505], ["O", 0.8439, 0.5254, 0.6364], ["O", 0.6286, 0.8289, 0.7752], ["O", 0.8187, 0.4855, 0.7361], ["O", 0.8288, 0.6566, 0.5843], ["Sr", 0.6627, 0.1896, 0.8932], ["Zn", 0.673, 0.1665, 0.6057], ["O", 0.9619, 0.0152, 0.7572], ["O", 0.4902, 0.3631, 0.6392], ["Zn", 0.8265, 0.0106, 0.9497], ["O", 0.6543, 0.1883, 0.6423], ["O", 0.3579, 0.2106, 0.6871], ["O", 0.3372, 0.659, 0.9639], ["O", 0.512, 0.4211, 0.7303], ["O", 0.6619, 0.8442, 0.9637], ["O", 0.3364, 0.1624, 0.588], ["Zn", 0.8513, 0.5738, 0.7702], ["O", 0.0256, 0.5975, 0.8299], ["Zn", 0.3194, 0.1333, 0.8626], ["O", 0.8598, 0.9257, 0.8806], ["O", 0.9267, 0.3799, 0.8835], ["O", 0.5033, 0.1799, 0.8595], ["Zn", 0.8816, 0.4516, 0.7014], ["O", 0.1752, 0.6797, 0.6402], ["Zn", 0.0024, 0.5165, 0.6488], ["O", 0.6535, 0.1453, 0.7679], ["O", 0.8178, 0.155, 0.5875], ["O", 0.4352, 0.6697, 0.7264], ["Zn", 0.9538, 0.4067, 0.7465], ["O", 0.0793, 0.5366, 0.7194], ["O", 0.1052, 0.2545, 0.9288], ["O", 0.1918, 0.6973, 0.9102], ["O", 0.8806, 0.0201, 0.8151], ["O", 0.9418, 0.6784, 0.8753], ["O", 0.103, 0.9456, 0.9182], ["Zn", 0.5045, 0.6745, 0.9481], ["O", 0.3175, 0.5832, 0.8615], ["Zn", 0.8345, 0.0081, 0.6047], ["Zn", 0.6684, 0.3626, 0.6518], ["O", 0.6601, 0.9432, 0.7185], ["Zn", 0.4167, 0.6587, 0.7639], ["Zn", 0.6694, 0.6643, 0.6004], ["Zn", 0.9866, 0.0034, 0.6593], ["Sr", 0.1238, 0.0814, 0.8164], ["Zn", 0.5746, 0.0817, 0.8392], ["O", 0.5113, 0.5161, 0.9624], ["Zn", 0.0137, 0.5741, 0.8924], ["Zn", 0.9953, 0.8274, 0.9485], ["O", 0.3357, 0.9966, 0.643], ["Zn", 0.1584, 0.169, 0.6022], ["O", 0.839, 0.6645, 0.9627], ["O", 0.623, 0.6569, 0.6763], ["O", 0.1527, 0.9483, 0.8554], ["Zn", 0.001, 0.1647, 0.7345], ["O", 0.5845, 0.1448, 0.6994], ["Zn", 0.1494, 0.7283, 0.7204], ["Zn", 0.7684, 0.9018, 0.7465], ["O", 0.5292, 0.8738, 0.6655], ["O", 0.0744, 0.3637, 0.8254], ["Zn", 0.023, 0.329, 0.9499], ["Sr", 0.9967, 0.8258, 0.6161], ["Zn", 0.4973, 0.3373, 0.6016], ["Zn", 0.7706, 0.9195, 0.8468], ["O", 0.0038, 0.5121, 0.5866], ["Zn", 0.2263, 0.3978, 0.8514], ["O", 0.4232, 0.5207, 0.7855], ["O", 0.4989, 0.0024, 0.9663], ["O", 0.6678, 0.8351, 0.5865], ["O", 0.2059, 0.223, 0.8581], ["O", 0.8295, 0.0051, 0.6426], ["Sr", 0.7999, 0.1316, 0.6789], ["O", 0.7466, 0.0502, 0.9189], ["O", 0.9646, 0.3828, 0.6744], ["Sr", 0.9844, 0.177, 0.8892], ["O", 0.9851, 0.9897, 0.9636], ["Sr", 0.7784, 0.5829, 0.8302], ["O", 0.4477, 0.0382, 0.9173], ["Zn", 0.7291, 0.3047, 0.7905], ["Zn", 0.1697, 0.6648, 0.6017], ["Zn", 0.3437, 0.6882, 0.6602], ["O", 0.3154, 0.5112, 0.6777], ["Zn", 0.0493, 0.8912, 0.7653], ["O", 0.9933, 0.0043, 0.5868], ["Sr", 0.4554, 0.692, 0.8219], ["Zn", 0.7931, 0.6465, 0.6627], ["O", 0.0253, 0.489, 0.9629], ["O", 0.8808, 0.2391, 0.7255], ["Zn", 0.4731, 0.1466, 0.9501], ["O", 0.476, 0.9336, 0.8139], ["O", 0.1949, 0.3426, 0.5877], ["O", 0.7611, 0.7364, 0.6321], ["O", 0.3281, 0.6667, 0.5843]]}, "definitions": "The barrier for holes is the channel's valence edge less the insulator's, and that for electrons is the insulator's conduction edge less the channel's. By our own rule, the glass's valence edge passes over one filled level for every 20 anions, which in oxides usually puts it 0.2 to 0.7 eV under the highest, and with nitrogen can put it further. Its conduction edge passes over up to as many empty levels that are spread over fewer than ten atoms.", "run_times": ["r²SCAN and HSE06 on the channel's crystal (4 atoms): 11 s on 16 vCPUs (Intel Xeon).", "melt, quench and vibrations of the glass with PET-MAD, 6 runs (136 atoms): 1,407 to 2,092 s each on 4 vCPUs (AMD EPYC, Intel Xeon).", "r²SCAN relaxation of the glass in the DFT code, 6 runs (136 atoms): 354 to 804 s each on 16 vCPUs (Intel Xeon).", "levels of the glass in the DFT code, once with HSE06 and twice with dielectric-dependent PBE0, 6 runs (136 atoms): 603 to 1,411 s each on 16 vCPUs (Intel Xeon).", "melt and quench of the insulator on the channel with PET-MAD, 10 runs (319 atoms): 986 to 1,556 s each on 16 vCPUs (AMD EPYC, Intel Xeon).", "r²SCAN relaxation of the stack in the DFT code, 10 runs (409 atoms): 447 to 1,388 s each on 16 vCPUs (Intel Xeon)."]}